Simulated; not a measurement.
{"material": "amorphous AlN on monolayer MoS₂", "family": "amorphous insulators on monolayer channels", "design": {"channel": "MoS2", "host": "Al", "guest": null, "share": 0.3, "nitrogen": 1}, "what": "one periodic stack of amorphous AlN and monolayer MoS₂, with two interfaces", "formula": "Al79Mo12H8N81OS24", "method": "A stack is periodic, with one perfect trigonal prismatic sheet of 12 formula units between the two faces of a film of the insulator. The film was melted and quenched alone by the learned potential PET-MAD, with every mass set to 25 u, and four hydrogens on each face, which extra anions balance (two H₂O in an oxide). Restraints kept it within 21 Å, the anions apart, and each hydrogen on an anion near its face. That potential, with D3's dispersion, laid the sheet on the film and set the stack's height. Then r²SCAN+rVV10 relaxed its atoms for up to about eight steps at Γ, and r²SCAN at one other k-point lined up the sheet and the film's middle by the potentials at their atoms. The insulator's edges are medians over 6 cells of the glass alone, which PET-MAD quenched and r²SCAN relaxed. They are from PBE0 with 1/ε∞ of exact exchange, in one snapshot of PET-MAD's zero-point and 300 K vibrations. The sheet is cut from the 2H crystal, as r²SCAN+rVV10 relaxes that. Its edges are the free sheet's in HSE06, each moved as spin–orbit coupling moves r²SCAN's. The code is our DFT code, but for the crystal, the spin–orbit shifts and the glass's ε∞, which are VASP's.", "check_against_measurements": {"summary": "This method failed its check, against 20 barriers for holes by photoemission on MoS₂ and WS₂ of one or more layers. A change of insulator was 1.31 eV off (root mean square), where 0.5 was allowed and predicting no change gives 1.28. The values were 1.0 eV off, and the worst, one each of TiO₂ and ZnO, 2.5 eV. Three changes of channel on silica were 0.95 eV off, against 0.57. Six conduction edges by internal photoemission were from 0.4 eV too low to 1.4 eV too high. These figures are from before hydrogen was tethered to the anions in the melt. The channel's gap, which the barrier for electrons subtracts, is unchecked, as are the density, the permittivity and the bonds.", "properties": {}}, "caveats": ["The barriers rest on the dipoles of the film's faces, which the potential and the assumed amount of hydrogen set, and the standard errors leave that out. The potential feels no long-range field, and nothing keeps a film unpolarised. So a stack's barriers are for the film's middle, between faces whose own can differ by 2 eV. An insulator that is grown on a sheet may meet it quite differently, and its screening of the sheet's gap isn't included.", "A stack has a gap if r²SCAN gives it over 0.3 eV at its one k-point. The others are averaged in, and the mean is unsound if they are the majority.", "By our own rule, a cell is partly crystallised if its cations' strongest Bragg peak is over half a perfect crystal's. Glassy ones have 0.15 to 0.4 of it, and some lie between.", "The hybrid's gaps of these glasses can miss those of real films by about 2 eV either way. Silica's is 9.9 eV against a measured 8.9 (Afanas'ev and Stesmans, 2000).", "The quick quench leaves defects in some films, such as molecules of water, or silicon with under four anions."], "this_stack": {"electron_barrier_ev": 1.252, "hole_barrier_ev": 0.298, "r2scan_gap_at_one_k_point_ev": 0.898}, "mean_of_all_stacks": {"electron_barrier_ev": 1.31, "hole_barrier_ev": 0.24, "percent_with_a_gap": 68.75}, "partly_crystallised": false, "strongest_bragg_peak_of_the_cations": 0.218, "closest_pair_across_without_hydrogen": {"atoms": "S–Al", "angstrom": 2.59}, "hydrogens_on_no_anion": 0, "quench_ps": 14.1, "structure_from_learned_potential": {"lattice_angstrom": [[11.0, 0.0, 0.0], [-5.5, 9.526, 0.0], [0.0, 0.0, 26.083]], "sites_fractional": [["Mo", 0.1681, 0.6512, 0.0472], ["S", 0.8347, 0.3167, 0.9932], ["S", 0.84, 0.3182, 0.1097], ["Mo", 0.3356, 0.9838, 0.0484], ["S", 0.9976, 0.6471, 0.9897], ["S", 0.0049, 0.6532, 0.1087], ["Mo", 0.1703, 0.1515, 0.0482], ["S", 0.8346, 0.8167, 0.989], ["S", 0.8364, 0.8187, 0.1087], ["Mo", 0.3356, 0.4841, 0.0479], ["S", 0.0036, 0.1505, 0.9891], ["S", 0.0036, 0.1489, 0.1078], ["Mo", 0.5003, 0.8157, 0.0485], ["S", 0.1679, 0.4838, 0.9877], ["S", 0.1725, 0.4889, 0.107], ["Mo", 0.5019, 0.3168, 0.0498], ["S", 0.169, 0.9835, 0.9887], ["S", 0.1694, 0.9854, 0.1074], ["Mo", 0.669, 0.651, 0.0495], ["S", 0.3378, 0.317, 0.9887], ["S", 0.3343, 0.3186, 0.1084], ["Mo", 0.8354, 0.9835, 0.0485], ["S", 0.5037, 0.6508, 0.9888], ["S", 0.5007, 0.6498, 0.1084], ["Mo", 0.6672, 0.1479, 0.0509], ["S", 0.3357, 0.8177, 0.9882], ["S", 0.3328, 0.8159, 0.1075], ["Mo", 0.8357, 0.4853, 0.051], ["S", 0.5042, 0.1516, 0.9899], ["S", 0.4995, 0.1487, 0.1093], ["Mo", 0.0016, 0.8169, 0.0485], ["S", 0.6691, 0.4838, 0.9908], ["S", 0.6677, 0.4848, 0.1099], ["Mo", 0.0059, 0.3178, 0.0491], ["S", 0.6664, 0.983, 0.9901], ["S", 0.6676, 0.9803, 0.1083], ["N", 0.3438, 0.1284, 0.5308], ["N", 0.011, 0.4029, 0.8383], ["Al", 0.9832, 0.901, 0.4928], ["N", 0.724, 0.2876, 0.6809], ["Al", 0.2759, 0.6959, 0.6239], ["N", 0.3006, 0.1775, 0.2401], ["Al", 0.0602, 0.7186, 0.7336], ["N", 0.6822, 0.4169, 0.4172], ["Al", 0.9861, 0.2163, 0.8515], ["N", 0.2488, 0.3375, 0.5645], ["N", 0.435, 0.9146, 0.4892], ["N", 0.1792, 0.5854, 0.4998], ["Al", 0.7674, 0.8759, 0.4431], ["Al", 0.5481, 0.4327, 0.6698], ["N", 0.006, 0.0445, 0.5357], ["N", 0.3979, 0.8699, 0.3471], ["Al", 0.0157, 0.5388, 0.8801], ["N", 0.9081, 0.7796, 0.5968], ["Al", 0.5057, 0.6367, 0.6081], ["Al", 0.5284, 0.2783, 0.4638], ["Al", 0.0641, 0.8711, 0.4039], ["Al", 0.6682, 0.7968, 0.3241], ["Al", 0.0682, 0.4421, 0.6852], ["Al", 0.6488, 0.9921, 0.87], ["Al", 0.5704, 0.5987, 0.4939], ["N", 0.5137, 0.3042, 0.6136], ["Al", 0.3676, 0.1868, 0.7518], ["N", 0.4896, 0.6766, 0.7477], ["Al", 0.3413, 0.4986, 0.3366], ["Al", 0.7885, 0.4055, 0.2593], ["Al", 0.1109, 0.8159, 0.8275], ["N", 0.6743, 0.8803, 0.8253], ["Al", 0.8182, 0.3514, 0.8191], ["N", 0.9514, 0.1142, 0.7876], ["N", 0.7591, 0.4962, 0.3138], ["Al", 0.4746, 0.2132, 0.2626], ["N", 0.135, 0.3518, 0.2022], ["Al", 0.4442, 0.8048, 0.2822], ["N", 0.9658, 0.9611, 0.4286], ["N", 0.8831, 0.5633, 0.5153], ["Al", 0.3508, 0.4199, 0.4381], ["N", 0.4369, 0.2291, 0.8247], ["N", 0.8424, 0.8315, 0.3119], ["Al", 0.8815, 0.6961, 0.3228], ["Al", 0.0931, 0.6932, 0.5164], ["N", 0.166, 0.5052, 0.6212], ["Al", 0.0901, 0.6744, 0.249], ["Al", 0.0549, 0.3196, 0.3617], ["N", 0.5139, 0.0398, 0.6052], ["Al", 0.729, 0.037, 0.3594], ["Al", 0.5545, 0.8169, 0.7018], ["N", 0.8037, 0.0422, 0.599], ["N", 0.8258, 0.1261, 0.8913], ["N", 0.6751, 0.2416, 0.4895], ["N", 0.4847, 0.67, 0.3156], ["Al", 0.9527, 0.307, 0.1954], ["N", 0.0273, 0.0714, 0.2669], ["N", 0.4715, 0.4021, 0.4849], ["Al", 0.7586, 0.0269, 0.7805], ["N", 0.924, 0.1324, 0.3649], ["Al", 0.0218, 0.987, 0.7883], ["Al", 0.7781, 0.635, 0.7716], ["Al", 0.5436, 0.7004, 0.8147], ["N", 0.045, 0.6729, 0.3177], ["N", 0.9256, 0.9524, 0.6735], ["Al", 0.8485, 0.0203, 0.2516], ["N", 0.6386, 0.2435, 0.2379], ["N", 0.7347, 0.5902, 0.6948], ["Al", 0.8817, 0.1248, 0.537], ["N", 0.2128, 0.4515, 0.7487], ["N", 0.4055, 0.3891, 0.3721], ["N", 0.1319, 0.9948, 0.8474], ["N", 0.9521, 0.405, 0.3975], ["N", 0.7702, 0.7278, 0.4846], ["N", 0.4795, 0.9212, 0.2212], ["Al", 0.4533, 0.7396, 0.3871], ["Al", 0.1464, 0.9953, 0.2692], ["Al", 0.1646, 0.2495, 0.2504], ["N", 0.446, 0.0728, 0.7414], ["Al", 0.5672, 0.4054, 0.7963], ["N", 0.6954, 0.0108, 0.7117], ["N", 0.9605, 0.7837, 0.7802], ["N", 0.1837, 0.2907, 0.8528], ["Al", 0.3956, 0.4961, 0.7244], ["N", 0.1753, 0.3728, 0.3049], ["N", 0.4752, 0.2057, 0.3305], ["N", 0.1887, 0.0556, 0.6176], ["N", 0.6353, 0.7828, 0.6456], ["Al", 0.3193, 0.7803, 0.856], ["Al", 0.1033, 0.8464, 0.6164], ["Al", 0.1898, 0.1479, 0.5541], ["N", 0.2544, 0.669, 0.2653], ["Al", 0.2225, 0.706, 0.3355], ["N", 0.9958, 0.5448, 0.7088], ["N", 0.1366, 0.7203, 0.8792], ["N", 0.7901, 0.0422, 0.4759], ["N", 0.8163, 0.4417, 0.8847], ["Al", 0.4699, 0.0568, 0.37], ["Al", 0.1142, 0.0141, 0.6845], ["N", 0.0418, 0.2569, 0.6776], ["N", 0.6963, 0.1662, 0.7981], ["N", 0.1145, 0.8444, 0.23], ["Al", 0.7595, 0.2984, 0.4192], ["N", 0.754, 0.4524, 0.7807], ["Al", 0.5881, 0.3962, 0.3552], ["Al", 0.3165, 0.8979, 0.7171], ["Al", 0.8644, 0.0854, 0.6701], ["Al", 0.1351, 0.4373, 0.5513], ["N", 0.4664, 0.9594, 0.8645], ["Al", 0.3761, 0.115, 0.5993], ["N", 0.9194, 0.6857, 0.3959], ["N", 0.204, 0.7873, 0.5779], ["N", 0.4091, 0.4847, 0.6536], ["Al", 0.6156, 0.9198, 0.6076], ["Al", 0.6267, 0.0569, 0.4669], ["Al", 0.7872, 0.6476, 0.5513], ["N", 0.2266, 0.7834, 0.7771], ["Al", 0.6258, 0.2248, 0.6246], ["Al", 0.8069, 0.4614, 0.7102], ["N", 0.1535, 0.0085, 0.3465], ["N", 0.4482, 0.6314, 0.4559], ["O", 0.6255, 0.5872, 0.8139], ["Al", 0.3771, 0.7133, 0.4988], ["Al", 0.9777, 0.1362, 0.4352], ["Al", 0.3207, 0.1804, 0.3693], ["N", 0.1446, 0.3223, 0.4312], ["Al", 0.3108, 0.6654, 0.7587], ["Al", 0.1012, 0.2438, 0.7445], ["Al", 0.6545, 0.0853, 0.2362], ["N", 0.5931, 0.5725, 0.5642], ["N", 0.9678, 0.4669, 0.2335], ["Al", 0.4477, 0.378, 0.5567], ["N", 0.1768, 0.1172, 0.7443], ["N", 0.3658, 0.7768, 0.6862], ["N", 0.6482, 0.1186, 0.3959], ["Al", 0.2226, 0.3712, 0.6326], ["N", 0.2538, 0.5907, 0.3811], ["N", 0.8198, 0.1281, 0.2065], ["Al", 0.6392, 0.1438, 0.7274], ["N", 0.6811, 0.9681, 0.2905], ["Al", 0.8364, 0.3749, 0.5207], ["Al", 0.266, 0.187, 0.8516], ["Al", 0.7917, 0.7596, 0.6611], ["Al", 0.5004, 0.0946, 0.8169], ["Al", 0.1572, 0.4812, 0.2514], ["N", 0.4415, 0.7544, 0.5731], ["N", 0.1452, 0.8607, 0.6859], ["Al", 0.133, 0.491, 0.4357], ["Al", 0.808, 0.5921, 0.4493], ["Al", 0.9266, 0.9611, 0.5992], ["Al", 0.3122, 0.9994, 0.4788], ["Al", 0.9237, 0.5352, 0.3632], ["N", 0.3886, 0.1179, 0.4241], ["Al", 0.398, 0.9031, 0.5594], ["N", 0.6529, 0.8562, 0.3903], ["N", 0.1213, 0.8525, 0.4755], ["N", 0.3505, 0.6377, 0.8352], ["N", 0.9534, 0.3139, 0.5368], ["Al", 0.2047, 0.4549, 0.826], ["N", 0.4659, 0.373, 0.735], ["Al", 0.9809, 0.0092, 0.3374], ["H", 0.1079, 0.8653, 0.1926], ["H", 0.2952, 0.1667, 0.2009], ["H", 0.3893, 0.9215, 0.2121], ["H", 0.4916, 0.8699, 0.1907], ["H", 0.7655, 0.4973, 0.8856], ["H", 0.075, 0.9662, 0.8808], ["H", 0.8342, 0.1831, 0.9228], ["H", 0.7817, 0.3767, 0.9156]]}, "structure_after_r2scan": {"lattice_angstrom": [[11.0, 0.0, 0.0], [-5.5, 9.526, 0.0], [0.0, 0.0, 26.083]], "sites_fractional": [["Mo", 0.1694, 0.6399, 0.0463], ["S", 0.8371, 0.3077, 0.9924], ["S", 0.8415, 0.3074, 0.1099], ["Mo", 0.3381, 0.9738, 0.0469], ["S", 0.9985, 0.6365, 0.9887], ["S", 0.0074, 0.6442, 0.1085], ["Mo", 0.1716, 0.1412, 0.0474], ["S", 0.8361, 0.8067, 0.9878], ["S", 0.8387, 0.8088, 0.1082], ["Mo", 0.3376, 0.4739, 0.047], ["S", 0.0048, 0.1406, 0.9876], ["S", 0.0059, 0.1392, 0.1078], ["Mo", 0.5024, 0.8055, 0.0476], ["S", 0.1697, 0.4727, 0.9864], ["S", 0.1743, 0.4776, 0.1064], ["Mo", 0.5044, 0.3064, 0.0492], ["S", 0.171, 0.9736, 0.9871], ["S", 0.172, 0.9748, 0.1065], ["Mo", 0.6707, 0.641, 0.0489], ["S", 0.3401, 0.3068, 0.9876], ["S", 0.3362, 0.308, 0.1079], ["Mo", 0.8375, 0.9742, 0.0476], ["S", 0.5056, 0.6405, 0.9876], ["S", 0.5021, 0.6396, 0.108], ["Mo", 0.6694, 0.1373, 0.0501], ["S", 0.3369, 0.8066, 0.9867], ["S", 0.3344, 0.8052, 0.1066], ["Mo", 0.8375, 0.4754, 0.0509], ["S", 0.5072, 0.142, 0.9886], ["S", 0.5012, 0.1373, 0.1089], ["Mo", 0.0037, 0.8075, 0.0475], ["S", 0.671, 0.4739, 0.9902], ["S", 0.6692, 0.4746, 0.11], ["Mo", 0.0078, 0.3074, 0.0485], ["S", 0.6683, 0.9726, 0.9885], ["S", 0.6694, 0.9692, 0.1082], ["N", 0.3427, 0.1331, 0.5313], ["N", 0.0081, 0.4039, 0.8386], ["Al", 0.9849, 0.9061, 0.4926], ["N", 0.7237, 0.2886, 0.6816], ["Al", 0.2758, 0.6988, 0.6243], ["N", 0.3033, 0.179, 0.2406], ["Al", 0.0589, 0.7211, 0.7342], ["N", 0.6815, 0.4198, 0.4169], ["Al", 0.9848, 0.2177, 0.8519], ["N", 0.2488, 0.3412, 0.5646], ["N", 0.435, 0.9184, 0.4896], ["N", 0.1792, 0.5885, 0.4999], ["Al", 0.7677, 0.8786, 0.4434], ["Al", 0.5472, 0.4351, 0.67], ["N", 0.0056, 0.0464, 0.5365], ["N", 0.398, 0.8716, 0.3473], ["Al", 0.0129, 0.5417, 0.8791], ["N", 0.9069, 0.7817, 0.5975], ["Al", 0.506, 0.6385, 0.6084], ["Al", 0.5293, 0.2826, 0.463], ["Al", 0.0639, 0.8741, 0.4041], ["Al", 0.6676, 0.7989, 0.3241], ["Al", 0.0671, 0.4447, 0.685], ["Al", 0.6477, 0.9945, 0.8694], ["Al", 0.5699, 0.6016, 0.4942], ["N", 0.515, 0.3076, 0.6138], ["Al", 0.3663, 0.1889, 0.7521], ["N", 0.4894, 0.678, 0.7479], ["Al", 0.3408, 0.5003, 0.3367], ["Al", 0.7897, 0.4067, 0.2592], ["Al", 0.1073, 0.8184, 0.828], ["N", 0.675, 0.8827, 0.8256], ["Al", 0.8154, 0.3525, 0.8189], ["N", 0.9506, 0.1169, 0.7879], ["N", 0.7588, 0.4986, 0.3131], ["Al", 0.4774, 0.214, 0.2626], ["N", 0.1367, 0.3524, 0.2021], ["Al", 0.4444, 0.8061, 0.2829], ["N", 0.9656, 0.9651, 0.4281], ["N", 0.883, 0.5666, 0.5149], ["Al", 0.3501, 0.4215, 0.438], ["N", 0.4344, 0.2304, 0.8248], ["N", 0.8424, 0.8369, 0.3087], ["Al", 0.8809, 0.6999, 0.3219], ["Al", 0.0929, 0.6966, 0.5166], ["N", 0.1647, 0.508, 0.6214], ["Al", 0.0906, 0.6759, 0.2493], ["Al", 0.0551, 0.3231, 0.3613], ["N", 0.5138, 0.0427, 0.6055], ["Al", 0.7287, 0.0384, 0.3598], ["Al", 0.5538, 0.8181, 0.702], ["N", 0.8036, 0.0439, 0.5991], ["N", 0.825, 0.1258, 0.8925], ["N", 0.6754, 0.2459, 0.4893], ["N", 0.4848, 0.6715, 0.3157], ["Al", 0.9524, 0.3026, 0.1971], ["N", 0.0306, 0.0745, 0.2679], ["N", 0.4715, 0.4053, 0.4847], ["Al", 0.7579, 0.0288, 0.7806], ["N", 0.9241, 0.136, 0.3646], ["Al", 0.0199, 0.9893, 0.7886], ["Al", 0.7761, 0.6368, 0.7719], ["Al", 0.5425, 0.7024, 0.815], ["N", 0.0451, 0.6762, 0.3175], ["N", 0.9247, 0.9547, 0.6737], ["Al", 0.8491, 0.0126, 0.2534], ["N", 0.6414, 0.2425, 0.2379], ["N", 0.7338, 0.5921, 0.6955], ["Al", 0.8816, 0.1278, 0.5372], ["N", 0.2113, 0.452, 0.7495], ["N", 0.4049, 0.3903, 0.3721], ["N", 0.1295, 0.9974, 0.8478], ["N", 0.952, 0.4092, 0.3974], ["N", 0.7697, 0.731, 0.4846], ["N", 0.48, 0.921, 0.2211], ["Al", 0.4542, 0.7408, 0.3876], ["Al", 0.1482, 0.9975, 0.2701], ["Al", 0.1665, 0.2508, 0.2508], ["N", 0.4446, 0.0746, 0.7418], ["Al", 0.5657, 0.4069, 0.7969], ["N", 0.6941, 0.0123, 0.7122], ["N", 0.9591, 0.7862, 0.7804], ["N", 0.1822, 0.2944, 0.8548], ["Al", 0.3943, 0.4972, 0.7251], ["N", 0.1755, 0.3749, 0.3046], ["N", 0.4763, 0.208, 0.3305], ["N", 0.191, 0.0592, 0.6188], ["N", 0.6351, 0.7856, 0.6456], ["Al", 0.3163, 0.7832, 0.8546], ["Al", 0.1036, 0.85, 0.6167], ["Al", 0.1889, 0.1507, 0.5554], ["N", 0.2542, 0.67, 0.2653], ["Al", 0.2221, 0.7074, 0.3357], ["N", 0.9945, 0.5461, 0.7099], ["N", 0.134, 0.7231, 0.8795], ["N", 0.7907, 0.0455, 0.4759], ["N", 0.8134, 0.4436, 0.8846], ["Al", 0.4703, 0.0588, 0.3705], ["Al", 0.1132, 0.0161, 0.6851], ["N", 0.0408, 0.2599, 0.6773], ["N", 0.6941, 0.1669, 0.7988], ["N", 0.1143, 0.846, 0.2302], ["Al", 0.7594, 0.302, 0.4187], ["N", 0.7525, 0.4544, 0.781], ["Al", 0.588, 0.3988, 0.3549], ["Al", 0.3147, 0.8997, 0.7176], ["Al", 0.863, 0.0873, 0.6704], ["Al", 0.1345, 0.4401, 0.5515], ["N", 0.4654, 0.9613, 0.8647], ["Al", 0.3769, 0.1186, 0.5995], ["N", 0.9168, 0.69, 0.395], ["N", 0.204, 0.7902, 0.5783], ["N", 0.4085, 0.4875, 0.6542], ["Al", 0.6156, 0.9225, 0.6074], ["Al", 0.6269, 0.0603, 0.4673], ["Al", 0.7877, 0.6514, 0.5509], ["N", 0.2258, 0.7866, 0.7783], ["Al", 0.6268, 0.2277, 0.6247], ["Al", 0.8055, 0.4626, 0.7107], ["N", 0.1545, 0.0103, 0.3473], ["N", 0.4481, 0.6347, 0.4561], ["O", 0.6236, 0.5879, 0.8148], ["Al", 0.3769, 0.7166, 0.499], ["Al", 0.9769, 0.1399, 0.435], ["Al", 0.321, 0.1822, 0.3693], ["N", 0.1436, 0.3243, 0.4312], ["Al", 0.3107, 0.6682, 0.7585], ["Al", 0.0994, 0.2455, 0.744], ["Al", 0.6572, 0.083, 0.2365], ["N", 0.5928, 0.5743, 0.5642], ["N", 0.968, 0.4654, 0.2336], ["Al", 0.4471, 0.3785, 0.5563], ["N", 0.1755, 0.1197, 0.7449], ["N", 0.3639, 0.7776, 0.6875], ["N", 0.6486, 0.121, 0.3962], ["Al", 0.223, 0.3751, 0.6327], ["N", 0.2543, 0.5923, 0.381], ["N", 0.8219, 0.1211, 0.2065], ["Al", 0.6373, 0.1443, 0.7277], ["N", 0.6809, 0.9693, 0.291], ["Al", 0.8366, 0.3786, 0.5205], ["Al", 0.2629, 0.1896, 0.8509], ["Al", 0.7911, 0.7612, 0.6612], ["Al", 0.4983, 0.0966, 0.8171], ["Al", 0.1576, 0.4826, 0.2512], ["N", 0.4411, 0.7568, 0.5735], ["N", 0.1438, 0.8622, 0.6864], ["Al", 0.1329, 0.4935, 0.4357], ["Al", 0.807, 0.5955, 0.4489], ["Al", 0.9241, 0.9621, 0.5994], ["Al", 0.3128, 0.0042, 0.4792], ["Al", 0.9239, 0.5395, 0.3629], ["N", 0.39, 0.1218, 0.4243], ["Al", 0.3982, 0.9058, 0.5596], ["N", 0.6539, 0.8574, 0.3903], ["N", 0.1216, 0.8563, 0.4754], ["N", 0.3486, 0.6405, 0.835], ["N", 0.9523, 0.3171, 0.5373], ["Al", 0.2031, 0.457, 0.8263], ["N", 0.4653, 0.3749, 0.7353], ["Al", 0.9836, 0.0141, 0.3383], ["H", 0.1146, 0.871, 0.1927], ["H", 0.2959, 0.167, 0.2015], ["H", 0.3901, 0.9222, 0.2123], ["H", 0.4892, 0.8656, 0.1914], ["H", 0.7615, 0.4985, 0.8848], ["H", 0.0742, 0.9701, 0.8815], ["H", 0.8294, 0.1933, 0.92], ["H", 0.7795, 0.3799, 0.9159]]}, "definitions": "The barrier for holes is the channel's valence edge less the insulator's, and that for electrons is the insulator's conduction edge less the channel's. By our own rule, the glass's valence edge passes over one filled level for every 20 anions, which in oxides usually puts it 0.2 to 0.7 eV under the highest, and with nitrogen can put it further. Its conduction edge passes over up to as many empty levels that are spread over fewer than ten atoms.", "run_times": ["r²SCAN and HSE06 on the channel in our DFT code, 2 runs (3 to 12 atoms): 8 to 30 s each on 16 vCPUs (AMD EPYC, Intel Xeon).", "melt, quench and vibrations of the glass with PET-MAD, 6 runs (142 atoms): 3,089 to 3,964 s each on 4 vCPUs (AMD EPYC).", "r²SCAN relaxation of the glass in our DFT code, 6 runs (142 atoms): 77 to 174 s each on 16 vCPUs (AMD EPYC, Intel Xeon).", "levels of the glass in our DFT code, once with HSE06 and twice with dielectric-dependent PBE0, 6 runs (142 atoms): 147 to 551 s each on 16 vCPUs (AMD EPYC, Intel Xeon).", "melt and quench of the film with PET-MAD, 16 runs (169 atoms): 2,270 to 3,282 s each on 4 vCPUs (AMD EPYC).", "relaxation of the sheet on the film with PET-MAD and D3, 16 runs (205 atoms): 475 to 1,348 s each on 4 vCPUs (AMD EPYC).", "r²SCAN+rVV10 relaxation of the stack in our DFT code, 16 runs (205 atoms): 54 to 188 s each on 16 vCPUs (AMD EPYC, Intel Xeon)."]}